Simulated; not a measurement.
{"formula": "Cs2LiCu3F12", "space_group": "R-3m", "property": "electric field gradients and quadrupole couplings", "method": {"name": "r²SCAN", "program": "dft", "known_error": "In our tests on 74 crystals, none a known magnet or with a U, 83 quadrupole couplings lay typically 10% from the measured ones, but small ones can be far off, and in four salts with nearly degenerate d orbitals Fe's Mössbauer splittings were mostly 1.6 to 3 times too large."}, "notes": ["The gradients are for atoms at rest. Vzz is the tensor's principal value of largest size. A coupling is the size of eQVzz/h, for the isotope's tabulated quadrupole moment Q (Stone, IAEA, INDC(NDS)-0833, 2021). A site's number counts its element's sites in the structure's order.", "The remaining notes are on the crystal's structure and ground state.", "r²SCAN can choose the wrong magnetic order, or give one to a crystal that really has none."], "caution": "The crystal's structure or ground state is in some doubt; see the notes after the results.", "values": {"sites": {"Cs": {"Vzz_1e21_V_per_m2": 1.28, "asymmetry": 0.72, "isotope": "133Cs", "quadrupole_coupling_size_MHz": 0.106, "highest_NQR_line_MHz": 0.022}, "Li": {"Vzz_1e21_V_per_m2": -0.019, "asymmetry": 0.31, "isotope": "7Li", "quadrupole_coupling_size_MHz": 0.018, "highest_NQR_line_MHz": 0.009}, "Cu": {"Vzz_1e21_V_per_m2": -8.51, "asymmetry": 0.01, "Vzz_axis": "towards a neighbouring F", "isotope": "63Cu", "quadrupole_coupling_size_MHz": 45.2, "highest_NQR_line_MHz": 22.6}, "F1": {"Vzz_1e21_V_per_m2": 18.6, "asymmetry": 0.28}, "F2": {"Vzz_1e21_V_per_m2": 15.4, "asymmetry": 0.04}}}, "structure": {"cell": {"a": 7.146, "c": 17.593}, "sites": [["Cs", "6c", 0, 0, 0.3715], ["Li", "3a", 0, 0, 0], ["Cu", "9d", 0.5, 0, 0.5], ["F", "18h", 0.1288, 0.8712, 0.1858], ["F", "18h", 0.1361, 0.8639, 0.9359]], "relaxed_in": "r²SCAN", "starting_structure": "a calculated one from the Alexandria database"}, "ground_state": {"method": "r²SCAN", "program": "dft", "energy_above_hull_meV_per_atom": 0, "magnetic_order": "antiferromagnetic"}, "notes_on_the_results": {"notes": ["Among the atoms of Cu, Vzz lies along 3 different directions.", "By Löwdin's projections, Cu's d orbitals hold 8.78 electrons, and dxy + dx²−y² − (dxz + dyz)/2 − dz² is −0.06, with z along the axis of Vzz. These counts move charge from anions to cations, so they compare only between sites with like neighbours, and to about 0.03 electron. A positive imbalance makes Vzz more positive, but uneven p orbitals, which aren't counted, often outweigh it.", "The gradients are those of the magnetic state, whose order, uneven filling of the orbitals or slight distortion can give a site a gradient or an asymmetry that the structure's symmetry forbids. Where it makes a site's atoms differ, the largest is given. Vzz runs from −8.51 to −8.21 at Cu and from +14.0 to +18.6 at F1. An NQR line leaves out the hyperfine field of that order, which would split it.", "The remaining notes are on the crystal's structure and ground state.", "In rougher runs, whose k-points may differ, another magnetic order lies only 0.8 meV per Cu above the one that is given, and has a gap in r²SCAN that is about 0.4 eV narrower.", "A non-collinear magnetic order, of which none was calculated, is likely to be lower.", "In its magnetic order, a distortion shifts atoms by up to 0.05 Å, which is averaged out in the structure that is given.", "Without a U, the gap in r²SCAN of a compound with moments on an open d shell can be several times too narrow."]}, "run_times": {"this_property": ["r²SCAN single point with electric field gradients (36 atoms, 108 k-points, spin-polarised): 88 s on 16 vCPUs (Intel Xeon).", "r²SCAN single point (36 atoms, 108 k-points, spin-polarised): 2.3 min on 16 vCPUs (Intel Xeon).", "Together these used 60 vCPU-minutes."]}}